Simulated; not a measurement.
{"formula": "Cu2Al2TeS3", "space_group": "C2", "property": "surface energy and band edges", "of": {"face": "(1 1 0)", "terminations": ["Te, with Al at 0.71 Å beneath it as cut", "Cu, with S at 0.53 Å beneath it as cut"]}, "method": {"name": "r²SCAN on a slab", "program": "dft"}, "notes": ["The cut breaks 6.0 Cu–Te (2.56 Å), 3.0 Al–S (2.30 Å) and 3.0 Cu–S (2.33 Å) bonds per nm², for the two new faces together.", "The slab's two sides differ, so its energy and stress are their means, and any pair of numbers is in the order of the terminations.", "The slab is bare and stoichiometric. A learned potential (PET-OMat) chose its cut.", "The values leave out spin–orbit coupling.", "The remaining notes are on the crystal's structure and ground state.", "r²SCAN puts Cu's and Ag's filled d levels too high, so such a compound's gap is typically 0.6 to 1.1 eV too narrow, and can close."], "caution": "Some of these results are doubtful; see the notes after them.", "structure": {"cell": {"a": 12.073, "b": 5.477, "c": 5.485, "beta": 116.09}, "sites": [["Cu", "4c", 0.1373, 0, 0.8612], ["Al", "4c", 0.1321, 0.5441, 0.4006], ["Te", "2a", 0, 0.2658, 0], ["S", "2b", 0, 0.7727, 0.5], ["S", "4c", 0.25, 0.2785, 0.7402]], "relaxed_in": "r²SCAN", "starting_structure": "a calculated one from the Open Quantum Materials Database", "slab": {"atoms": 40, "thickness_A": 24.4, "surface_cell": {"a": 5.49, "b": 6.63, "gamma": 113.6}}}, "values": {"mean_surface_energy_J_per_m2": null, "ionisation_energy_eV": null, "electron_affinity_eV": null}, "ground_state": {"method": "r²SCAN", "program": "dft", "energy_above_hull_meV_per_atom": 46, "magnetic_order": "none"}, "notes_on_the_results": {"notes": ["As cut, the slab has an electric field inside, from a polar cut or from charge that passes between its sides, and it wasn't relaxed. Another termination of this face needn't have one. Such a field tilts a slab's levels, and makes its energy depend on its thickness. So its figures are unreliable, and none is given as a value."], "on_the_method": {"known_error": "None applies, since it gives no value."}}, "run_times": {"this_property": ["The learned potential PET-OMat, first guess at the structure, which DFT may not use (8 atoms): 10 s on 4 vCPUs (AMD EPYC).", "The learned potential PET-OMat, screening and relaxations of candidate slabs, 4 runs (at most 128 atoms): from 49 s (1 face) to 4.3 min (15 faces) on 16 vCPUs, summing to 6.9 min.", "r²SCAN single point, 11 runs: from 12 s (8 atoms, 80 k-points) to 96 s (40 atoms, 16 k-points, cell with vacuum) on 4 vCPUs, summing to 7.2 min.", "r²SCAN single point, 6 runs (cell with vacuum): from 15 s (24 atoms, 12 k-points) to 44 s (40 atoms, 16 k-points) on 16 vCPUs (Intel Xeon), summing to 2.3 min.", "r²SCAN single point, 4 runs: from 8 s (8 atoms, 84 k-points) to 90 s (24 atoms, 16 k-points, cell with vacuum) on 4 vCPUs, summing to 2.0 min.", "r²SCAN relaxation in a fixed cell (24 atoms, 9 k-points, cell with vacuum, 4 steps): 17 s on 16 vCPUs (AMD EPYC).", "r²SCAN relaxation in a fixed cell (40 atoms, 9 k-points, cell with vacuum, 6 steps): 82 s on 4 vCPUs (AMD EPYC).", "r²SCAN relaxation in a fixed cell, 6 runs (9 k-points, cell with vacuum): from 14 s (24 atoms, 5 steps) to 45 s (40 atoms, 6 steps) on 16 vCPUs (Intel Xeon), summing to 2.6 min.", "r²SCAN single point with band energies, 3 runs: from 4 s (8 atoms, 50 k-points, bands at 1 k-point) to 1.7 min (40 atoms, 16 k-points, bands at 29 k-points, cell with vacuum) on 4 vCPUs, summing to 1.9 min.", "r²SCAN single point with band energies, 3 runs (40 atoms, 12 k-points, cell with vacuum): from 44 s to 55 s (both of those: bands at 20 k-points) on 16 vCPUs (Intel Xeon), summing to 2.5 min.", "HSE06 single point with band energies (8 atoms, 60 k-points, bands at 4 k-points): 18 s on 16 vCPUs (Intel Xeon).", "HSE06 single point, 4 runs (24 atoms, cell with vacuum): from 38 s (4 k-points) to 51 s (6 k-points) on 16 vCPUs (Intel Xeon), summing to 2.9 min.", "Together these used 5.6 vCPU-hours.", "These runs were for 5 cuts of its faces together."]}}